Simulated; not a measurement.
{"formula": "K2ZrTeSe2", "space_group": "Cmcm", "property": "electric field gradients and quadrupole couplings", "method": {"name": "r²SCAN+rVV10", "program": "dft", "known_error": "In our tests on 74 crystals, 83 quadrupole couplings of various elements lay typically 10% from the measured ones, and within 25% four times in five, though small ones can be far off."}, "notes": ["The gradients are for atoms at rest. Vzz is the tensor's principal value of largest size. A coupling is the size of eQVzz/h, for the isotope's tabulated quadrupole moment Q (Stone, IAEA, INDC(NDS)-0833, 2021).", "Spin–orbit coupling is left out, which can move the gradients at and beside Te. In our tests it moved some heavy elements' by next to nothing, and Bi's in Bi₂Se₃ by over half.", "The remaining notes are on the crystal's structure and ground state.", "Without spin–orbit coupling, a narrow gap in r²SCAN+rVV10 of a compound of Sb, Te, Hg or Tl can be too wide as well as too narrow."], "caution": "Some of these results are doubtful; see the notes after them.", "structure": {"cell": {"a": 12.076, "b": 9.294, "c": 7.097}, "sites": [["K", "8g", 0.1663, 0.185, 0.25], ["Zr", "4c", 0, 0.5797, 0.25], ["Te", "4c", 0, 0.8689, 0.25], ["Se", "8e", 0.3492, 0, 0]], "relaxed_in": "r²SCAN+rVV10", "starting_structure": "a guess, made by putting other elements into another crystal's structure, and relaxing or resizing it with learned potentials"}, "values": {"sites": {"K": {"Vzz_1e21_V_per_m2": -1.24, "asymmetry": 0.97, "isotope": "39K", "quadrupole_coupling_size_MHz": 1.81, "highest_NQR_line_MHz": 1.04}, "Zr": {"Vzz_1e21_V_per_m2": 5.66, "asymmetry": 0.52, "isotope": "91Zr", "quadrupole_coupling_size_MHz": 24.1, "highest_NQR_line_MHz": 6.9}, "Te": {"Vzz_1e21_V_per_m2": -3.02, "asymmetry": 0.61}, "Se": {"Vzz_1e21_V_per_m2": -0.77, "asymmetry": 0.79}}}, "ground_state": {"method": "r²SCAN+rVV10", "program": "dft", "energy_above_hull_meV_per_atom": 5, "magnetic_order": "none"}, "notes_on_the_results": {"notes": ["Where the asymmetry is near 1, Vzz's sign and axis say little.", "The remaining notes are on the crystal's structure and ground state.", "The crystal's relaxation began in space group C2/c with 12 atoms in the primitive cell, and ended within 0.03 Å of the higher symmetry of space group Cmcm."]}, "run_times": {"this_property": ["r²SCAN+rVV10 single point with electric field gradients (12 atoms, 90 k-points): 6 s on 16 vCPUs (AMD EPYC)."]}}